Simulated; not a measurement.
{"formula": "Dy4N2Te3", "space_group": "P2_1/c", "property": "effective masses", "method": {"name": "r²SCAN+rVV10 without spin–orbit coupling or phonons, as the bare bands' conductivity masses, averaged over each edge's carriers at 300 K", "program": "Our DFT code and BoltzTraP2 26.3.1", "known_error": "We have no test with 4f electrons in the core, and in our tests against HSE06 with spin–orbit coupling, r²SCAN's mean masses were 8% off for the electrons of 12 semiconductors and 13% off for the holes of nine, which were mostly too light."}, "notes": ["A carrier's mass is the harmonic mean over directions.", "The distance to the next band is the least at one k-point, among the states within 0.1 eV of the edge.", "Spin–orbit coupling on its heavy atoms can change the masses markedly.", "Real 4f levels, which are left out, can lie within the gap, and then take the place of a band edge.", "Coordinates of k are in the reciprocal axes of the conventional cell.", "The remaining notes are on the crystal's structure and ground state.", "Dy is calculated as trivalent, with its 4f electrons held in the core, so their moment and levels are left out. Its PAW file is pslibrary's, regenerated with an added f projector that was set by agreement with VASP.", "The gap in r²SCAN+rVV10 is typically 20 to 30% too narrow, by our tests.", "With spin–orbit coupling a gap in r²SCAN+rVV10 is usually too narrow, so it needn't be nearer the real one than the gap without.", "The ground state's values with spin–orbit coupling are our DFT code's without it, plus the changes that VASP finds in r²SCAN, since our DFT code can't add it with our PAW files that hold 4f electrons in the core."], "caution": "The crystal's structure or ground state is in some doubt; see the notes after the results.", "structure": {"cell": {"a": 7.205, "b": 11.669, "c": 12.939, "beta": 122.19}, "sites": [["Dy", "4e", 0.062, 0.1585, 0.3886], ["Dy", "4e", 0.135, 0.1041, 0.1652], ["Dy", "4e", 0.2258, 0.6398, 0.8606], ["Dy", "4e", 0.2958, 0.0838, 0.8142], ["N", "4e", 0.0189, 0.0116, 0.2697], ["N", "4e", 0.086, 0.2397, 0.7459], ["Te", "4e", 0.2216, 0.6531, 0.6016], ["Te", "4e", 0.3556, 0.5179, 0.1039], ["Te", "4e", 0.4446, 0.1631, 0.0719]], "relaxed_in": "r²SCAN+rVV10", "starting_structure": "a calculated one from the Materials Project"}, "values": {"electron_mass_mₑ": 1.7, "electron_masses_by_direction_mₑ": {"at 12° from [10−1]": 1.3, "along b": 1.5, "at 24° from [101]": 3.1}, "electron_density_of_states_mass_mₑ": 2.3, "effective_density_of_conduction_states_at_300_K_per_cm3": 8.9e+19, "conduction_bottom_at": "near k = (0.4, 0.01, −0.18)", "distance_to_the_next_conduction_band_eV": 0.0, "hole_mass_mₑ": 0.48, "hole_masses_by_direction_mₑ": {"along b": 0.19, "at 13° from the normal to the ab plane": 1.4, "at 13° from a": 3.1}, "hole_density_of_states_mass_mₑ": 0.9, "effective_density_of_valence_states_at_300_K_per_cm3": 2.2e+19, "valence_top_at": "Γ", "distance_to_the_next_valence_band_eV": 0.17}, "ground_state": {"method": "r²SCAN+rVV10", "program": "our DFT code", "energy_above_hull_meV_per_atom": 3, "magnetic_order_without_4f_moments": "none"}, "notes_on_the_results": {"notes": ["The remaining notes are on the crystal's structure and ground state.", "The ground state's band edges weren't searched for again with spin–orbit coupling, so its gap with that may be too wide."]}, "run_times": {"this_property": ["Our DFT code, r²SCAN+rVV10 single point with band energies, 7 runs (36 atoms, 12 k-points): from 13 s (bands at 1 k-point) to 2.6 min (bands at 320 k-points) on 16 vCPUs (AMD EPYC), summing to 10 min.", "BoltzTraP2, band interpolation and Boltzmann transport (36 atoms, 8 bands, 659 irreducible k-points): 11 s on 4 vCPUs (AMD EPYC).", "Together these used 2.8 vCPU-hours."]}}